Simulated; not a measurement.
{"formula": "CaNiGa4", "space_group": "Cmcm", "property": "plasma frequency and Fermi velocity", "method": {"name": "r²SCAN", "program": "The DFT code and BoltzTraP2 26.3.1", "known_error": "In our tests on 28 metals, its plasma frequencies missed the measured ones by 13% in the median and were mostly too high, most of all in the magnets Fe and FeSn, at 1.7 and 2.6 times the measured."}, "notes": ["BoltzTraP2 interpolated the bands from 452 irreducible k-points. The sums over the Fermi surface are at 300 K, without spin–orbit coupling. The plasma frequency is Drude's, unscreened. All electrons are taken to have one mean free path λ, which isn't calculated. Correlations that make electrons heavier are left out."], "structure": {"cell": {"a": 4.073, "b": 15.355, "c": 6.578}, "sites": [["Ca", "4c", 0, 0.3785, 0.25], ["Ni", "4c", 0, 0.7234, 0.25], ["Ga", "4a", 0, 0, 0], ["Ga", "4c", 0, 0.5716, 0.25], ["Ga", "8f", 0, 0.1876, 0.0526]], "relaxed_in": "r²SCAN", "starting_structure": "a calculated one from the Open Quantum Materials Database"}, "values": {"plasma_frequency_eV": 5.43, "rms_fermi_velocity_1e5_m_per_s": 7.96, "resistivity_times_mean_free_path_1e-16_ohm_m2": 14.0, "lowest_plasma_frequency_eV": 4.11, "highest_plasma_frequency_eV": 6.45, "resistivity_times_mean_free_path_along_best_axis_1e-16_ohm_m2": 10.3, "resistivity_times_mean_free_path_along_worst_axis_1e-16_ohm_m2": 21.2}, "ground_state": {"method": "r²SCAN", "program": "dft", "energy_above_hull_meV_per_atom": 42, "magnetic_order": "none"}, "notes_on_the_results": {"notes": ["The plasma frequency is 6.45 eV along a, 5.46 along c and 4.11 along b, with a root mean square of 5.43. On their own k-mesh, these sums have 0.31 states per eV and atom at the Fermi level.", "The resistivity times λ is 10.3 × 10⁻¹⁶ Ω m² along a, 14.4 along c and 21.2 along b, with a harmonic mean of 14.0."]}, "run_times": {"this_property": ["r²SCAN single point with band energies, 5 runs (12 atoms, 240 k-points): from 11 s (bands at 80 k-points) to 22 s (bands at 320 k-points) on 16 vCPUs (AMD EPYC), summing to 88 s.", "BoltzTraP2, band interpolation and Boltzmann transport, 3 runs (12 atoms, 7 bands): from 9 s (80 irreducible k-points) to 14 s (452 irreducible k-points) on 4 vCPUs (AMD EPYC), summing to 36 s.", "Together these used 26 vCPU-minutes."]}}